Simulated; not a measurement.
{"formula": "GdSb", "space_group": "Fm-3m", "property": "altermagnetism and spin splitting", "method": {"name": "r²SCAN+rVV10", "program": "dft", "known_error": "Its classing of a given order agreed with a second analysis for all 137 antiferromagnets in our tests, so it is as sure as the calculated order and structure."}, "notes": ["In the calculated order, spins are opposed in half of the Gd–Gd pairs at 4.41 Å and in all at 6.24 Å. The real crystal's pattern can be another.", "The values leave out spin–orbit coupling."], "caution": "The crystal's structure or ground state is in some doubt; see the notes after the results.", "structure": {"cell": {"a": 6.236}, "sites": [["Gd", "4a", 0, 0, 0], ["Sb", "4b", 0.5, 0.5, 0.5]], "relaxed_in": "r²SCAN+rVV10", "starting_structure": "a measured one from the Crystallography Open Database"}, "values": {"is_altermagnet": false, "largest_spin_moment_within_a_sphere_μB": 7.08}, "ground_state": {"method": "r²SCAN+rVV10", "program": "dft", "energy_above_hull_meV_per_atom": 0, "magnetic_order": "antiferromagnetic"}, "notes_on_the_results": {"notes": ["It isn't an altermagnet, since a translation takes one spin's atoms to the other's, which makes the two spins' bands the same at every k-point. None of the orders that were searched is one.", "The remaining notes are on the crystal's structure and ground state.", "r²SCAN+rVV10 can choose the wrong magnetic order in a metal."]}}